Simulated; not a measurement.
{"material": "A free film of polar orthorhombic (Pca2₁) HfO2 with (010) faces, 2 layers of cations thick, with its lattice free, bare", "series": ["A free film of polar orthorhombic (Pca2₁) HfO2 with (010) faces, 2 layers of cations thick, bare. What changes is the strain.", "A free film of polar orthorhombic (Pca2₁) HfO2 with (010) faces, with its lattice free, bare. What changes is the thickness.", "A free film of HfO2 with faces that come from the fluorite cube's {100}, 2 layers of cations thick, with its lattice free, bare. What changes is the phase and its face.", "A free film of a compound in the phase polar orthorhombic (Pca2₁) with (010) faces, 2 layers of cations thick, with its lattice free, bare. What changes is the compound."], "method": "Plane-wave PAW DFT in VASP 6.6.1, with static nuclei and a 600 eV cutoff, on a neutral periodic film of Hf4O8 with 14 Å of vacuum and a dipole correction. It was cut from the crystal's r²SCAN+rVV10 structure (indexed on a cell of 5.225, 5.015 and 5.038 Å at 90.0°, 90.0° and 90.0°), with a face of 5.038 × 5.225 Å at 90.0°. Energies are on a 2×2 k-mesh that is shifted off Γ. Levels are on a 2×2 one with Γ, which can miss a band's edge, and so are HSE06's energies, as differences from r²SCAN+rVV10's. One-shot HSE06 is HSE06's energy and levels on r²SCAN+rVV10's orbitals, without self-consistency. There is no vibrational energy, substrate or electrode. It began as the film that was found at that lattice with the help of the learned potential PET-MAD, whose search is in its own record, and r²SCAN+rVV10 then relaxed its atoms and its face's cell, with steps from PET-MAD. Areas are those before that, and its bonds are compared with the crystal's with that strain undone. That ended out of its phase, so it also freed 1 other form from that lattice. This one ended lowest, and came from another start than the first. The energy gained by freeing the lattice counts from the lower of that start and the first. Every atom was free, with no symmetry. The other functionals' values are single points on that structure and on its crystal's. By our own marks, a film keeps its phase if at most a twentieth of its middle layers' bonds break, as few are new, and as vectors they lie within 0.35 Å of the crystal's on average. A bond that moves by over 1.2 Å counts as broken.", "known_errors": ["r²SCAN+rVV10's bare surface energies, as means over Wulff shapes, against 17 measured on oxides, nearly all by calorimetry on powders: 28% off on average (our mark is 25%), and 7 are too large in size; the changes between them are 79% off (mark 50%), and 37 of 49 go the right way. This missed our marks. The measurements disagree too: monoclinic ZrO2 has 3.45 J/m² by its heat of solution (Radha et al., 2009), and 1.93 by that of adsorbing water (Drazin and Castro, 2015).", "r²SCAN+rVV10's shifts of the outer atoms, against 18 from diffraction on TiO2, Al2O3, MgO and ZnO: 64% off on average (our mark is 40%), and 12 are too large in size; 16 of 18 have the right sign. This missed our marks.", "The crystals' ionisation energies in HSE06, one-shot or self-consistent, against 9 from photoemission on oxides and GaN: 7% off on average (our mark is 10%), and 3 are too large in size; the changes between them are 71% off (mark 50%), and 24 of 27 go the right way. This missed our marks.", "A search with twice the effort, from another seed, found a lower form, by over 0.02 J/m², in 0 of 40 bare films that keep their phase. The largest gain was 0.00 J/m², or 0% of their mean surface energy.", "The records give the forms so found, but a film with no such start may have missed as much.", "In PBEsol, Quantum ESPRESSO's energies for each area differ from VASP's by 1.1% on average, in 82 of our bare films.", "On average over the 348 of our bare HfO2 films that had both, one-shot HSE06 differs from self-consistent HSE06 by 0.3% in the energy for each area, +0.05 eV (+0.6%) in the ionisation energy and +0.13 eV (+2.5%) in the gap.", "Another code, our DFT code, with its own PAW files, puts the polar, antipolar and tetragonal crystals' r²SCAN+rVV10 energies over the monoclinic's within 2.1 meV per cation of VASP's, and within 3.5%."], "doubts": ["Some of these results are doubtful; see the notes after them."], "thickness_at_the_crystal's_density_nm": 0.5, "r²SCAN+rVV10_phase": "Of the 16 bonds that its middle has as cut, it has broken 0, and it has made 0 new. As vectors they lie 0.52 Å from the crystal's. The coordination there is 4.9. So it has left its phase, as it was cut.", "energies": {"about": "The film's energy over that of its crystal, for the area of its two faces, so it's their mean.", "excess_energy_J_per_m2": {"r²SCAN+rVV10": 1.082, "r²SCAN": 0.842, "PBEsol": 0.785, "LDA": 1.026, "one-shot HSE06": 0.672, "HSE06": 0.671, "spread_as_percent_of_the_main_value": 38}, "the_compound's_usual_phase": "monoclinic (P2₁/c)", "the_film's_energy_over_that_phase's_crystal_meV_per_cation": {"r²SCAN+rVV10": 933.7, "r²SCAN": 753.2, "PBEsol": 704.8, "LDA": 891.5, "one-shot HSE06": 624.3, "HSE06": 623.6}, "its_own_crystal's_part_of_that_meV_per_cation": {"r²SCAN+rVV10": 44.8, "r²SCAN": 61.7, "PBEsol": 60.0, "LDA": 48.6, "one-shot HSE06": 71.9, "HSE06": 72.4}}, "r²SCAN+rVV10_stress": {"principal_strains_percent": [7.96, -10.62], "energy_gained_by_freeing_the_lattice_meV_per_cation": 511.2}, "levels_eV": {"the_top's_vacuum_over_the_bottom's": {"r²SCAN+rVV10": 0.0, "r²SCAN": 0.0, "PBEsol": 0.0, "LDA": 0.0, "HSE06": 0.0}, "about_the_edges": "Against the vacuum beside each face. The film's own edges are its last filled and first empty levels, wherever in the film they lie.", "the_film's_own_edges": {"r²SCAN+rVV10": {"top": {"ionisation_energy": 8.76, "electron_affinity": 3.15}, "bottom": {"ionisation_energy": 8.76, "electron_affinity": 3.15}, "gap": 5.61}, "one-shot HSE06": {"top": {"ionisation_energy": 9.54, "electron_affinity": 2.63}, "bottom": {"ionisation_energy": 9.54, "electron_affinity": 2.63}, "gap": 6.91}, "HSE06": {"top": {"ionisation_energy": 9.54, "electron_affinity": 2.75}, "bottom": {"ionisation_energy": 9.54, "electron_affinity": 2.75}, "gap": 6.79}}}, "r²SCAN+rVV10_structure": {"about": "Coordinations are Hoppe's effective ones, with their weighted bond lengths. An anion's charge is Bader's, with its hydrogens'. A face's anions are those down to 1.2 Å under its outer layer of cations.", "space_group_within_0.05_A": "Pmmn", "its_cut_leaves_two_like_faces": true, "the_crystal": {"coordination": 6.8, "bond_A": 2.131, "bader_charge_e": 2.66, "anions": ["4 O on 3 cations at 2.10 Å, -1.32 e", "4 O on 4 cations at 2.17 Å, -1.34 e"]}, "layers_of_cations_from_the_top": {"coordination": [4.9, 4.9], "bond_A": [2.043, 2.043], "bader_charge_e": [2.58, 2.58]}, "spacings_between_them_A": [2.388], "their_changes_from_the_crystal's_percent": [2.6], "each_face's_anions_and_any_foreign_ones_inside": {"top": ["2 O on 2 cations at 1.95 Å, -1.22 e", "2 O on 4 cations at 2.21 Å, -1.37 e"], "bottom": ["2 O on 2 cations at 1.95 Å, -1.22 e", "2 O on 4 cations at 2.21 Å, -1.37 e"]}, "cell_A": [[5.063, 0.459, 0.0], [0.476, 5.06, 0.0], [0.0, 0.0, 18.5]], "fractional_positions": {"O": "0.9940 0.7501 0.6228; 0.4940 0.2501 0.6228; 0.9942 0.2502 0.5258; 0.4942 0.7502 0.5258; 0.9942 0.7499 0.4742; 0.4942 0.2499 0.4742; 0.4943 0.7499 0.3772; 0.9943 0.2499 0.3772", "Hf": "0.7442 0.0003 0.5645; 0.2442 0.5003 0.5645; 0.2442 0.9998 0.4355; 0.7442 0.4998 0.4355"}}, "notes_on_the_results": {"doubts": ["This film has left the phase that it was cut from, so its values are those of the lowest form that was found, and its energy for each area isn't that phase's surface energy. "]}, "run_times": ["a crystal's r²SCAN+rVV10 relaxation in VASP, with steps from PET-MAD, 6 runs (12 atoms): 264 to 519 s each on 8 vCPUs (AMD EPYC).", "a search of the faces with the learned potential PET-MAD, 3 runs (12 atoms): 69 to 192 s each on 16 vCPUs (AMD EPYC).", "a film's r²SCAN+rVV10 relaxation in VASP, with steps from PET-MAD, 4 runs (12 atoms): 187 to 948 s each on 8 vCPUs (AMD EPYC).", "relaxations with the learned potential PET-MAD, 5 runs (12 atoms): 21 to 34 s each on 8 vCPUs (AMD EPYC, Intel Xeon).", "a film's single points in VASP, in r²SCAN+rVV10, r²SCAN, PBEsol and the LDA, with Bader's charges by critic2 (12 atoms): 190 s on 8 vCPUs (AMD EPYC).", "a film's one-shot HSE06 single point in VASP, after one in r²SCAN+rVV10 (12 atoms): 99 s on 16 vCPUs (Intel Xeon).", "a film's HSE06 single point in VASP, after one in r²SCAN+rVV10 (12 atoms): 319 s on 16 vCPUs (Intel Xeon).", "a crystal's single points in VASP, in r²SCAN+rVV10, r²SCAN, PBEsol and the LDA, with Bader's charges by critic2, 2 runs (12 atoms): 212 to 257 s each on 8 vCPUs (AMD EPYC).", "a crystal's one-shot HSE06 single point in VASP, after one in r²SCAN+rVV10, 3 runs (12 atoms): 124 to 157 s each on 8 vCPUs (AMD EPYC).", "a crystal's HSE06 single point in VASP, after one in r²SCAN+rVV10 (12 atoms): 361 s on 16 vCPUs (AMD EPYC).", "a crystal's HSE06 single point in VASP, after one in r²SCAN+rVV10, 2 runs (12 atoms): 583 to 599 s each on 32 vCPUs (AMD EPYC).", "a crystal's r²SCAN+rVV10 relaxation in VASP, with steps from PET-MAD, 3 runs (12 to 24 atoms): 415 to 482 s each on 16 vCPUs (AMD EPYC).", "a crystal's single points in VASP, in r²SCAN+rVV10, r²SCAN, PBEsol and the LDA, with Bader's charges by critic2 (12 atoms): 176 s on 16 vCPUs (AMD EPYC)."]}